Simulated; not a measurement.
{"formula": "Ca3YIn2", "space_group": "Pmc2_1", "property": "relaxed structure and formation energy", "method": {"name": "r²SCAN", "program": "dft", "known_error": "On alloys and other crystals with few anions or none in our tests, it missed measured formation enthalpies by 0.05 eV per atom and volumes by 1.5% on average. Its competing phases and elements may have used any of our builds. Put on one zero, their energies agreed within 0.13 meV per atom in nine of ten, but about one magnetic run in fifty ended in another state."}, "notes": ["A learned potential took the relaxation's first steps, and DFT finished it. No distortion of lower symmetry was looked for, except any that an order of spins or orbitals brings, so the crystal may be unstable against one.", "The hull is built from a list of measured and predicted phases of these elements, in the same method. Most of those were relaxed by a learned potential and then loosely by DFT, which in a few left the potential's cell as it was.", "In our tests the cohesive energies of 22 transition metals missed by 0.4 eV per atom on average, and a compound carries its elements' errors in proportion.", "The states at the Fermi level are averaged over about 0.1 eV.", "A label such as Ca1 counts that element's sites, in the structure's order.", "The formation energy is relative to fcc Ca, hcp Y (ferromagnetic in r²SCAN, unlike the real metal; the moments lower that metal by about 40 meV per Y atom) and tetragonal In.", "Our list of phases has no other structure of this formula, so none was compared."], "structure": {"cell": {"a": 5.274, "b": 9.789, "c": 7.181}, "sites": [["Ca", "2a", 0, 0.052, 0], ["Ca", "2a", 0, 0.3148, 0.3566], ["Ca", "2b", 0.5, 0.1802, 0.7082], ["Y", "2b", 0.5, 0.4522, 0.0608], ["In", "2a", 0, 0.367, 0.8085], ["In", "2b", 0.5, 0.1498, 0.2495]], "relaxed_in": "r²SCAN", "before_relaxation": {"source": "a calculated one from the Alexandria database", "space_group": "Pmc2_1", "cell": {"a": 5.316, "b": 9.845, "c": 7.11}, "sites": [["Ca", "2a", 0, 0.049, 0], ["Ca", "2a", 0, 0.3146, 0.3582], ["Ca", "2b", 0.5, 0.1821, 0.7121], ["Y", "2b", 0.5, 0.4546, 0.0657], ["In", "2a", 0, 0.3675, 0.817], ["In", "2b", 0.5, 0.1491, 0.2472]]}}, "values": {"formation_energy_eV_per_atom": -0.468, "energy_above_hull_meV_per_atom": 23, "cohesive_energy_eV_per_atom": 3.0, "band_gap_eV": 0.0, "states_at_fermi_level_per_eV_per_atom": 0.75, "unenhanced_sommerfeld_coefficient_mJ_per_K2_per_mol_of_atoms": 1.77, "density_g_per_cm3": 3.93, "volume_Å3_per_atom": 30.9, "magnetic_order": "none", "dimensions_of_bonding": 3, "is_polar": true, "nearest_neighbours_Å": {"Ca–In": 3.13, "Y–In": 3.26}, "neighbours": {"Ca1": "5 In (2 at 3.33, 1 at 3.38 and 2 at 3.75 Å) and 8 Ca at 3.59 to 3.79 Å", "Ca2": "5 In (4 at 3.13 to 3.28 and 1 at 3.97 Å), 4 Ca (1 at 3.63, 1 at 3.74 and 2 at 3.88 Å) and 4 Y (2 at 3.64 and 2 at 3.78 Å)", "Ca3": "5 In (4 at 3.24 to 3.31 and 1 at 3.90 Å), 6 Ca (2 at 3.59, 2 at 3.79 and 2 at 3.88 Å) and 2 Y at 3.67 and 3.75 Å", "Y": "5 In (1 at 3.26, 2 at 3.31 and 2 at 3.64 Å), 6 Ca at 3.64 to 3.78 Å and 2 Y at 3.71 Å", "In1": "6 Ca (5 at 3.13 to 3.38 and 1 at 3.97 Å) and 4 Y (2 at 3.31 and 2 at 3.64 Å)", "In2": "9 Ca (6 at 3.19 to 3.33 and 3 at 3.75 to 3.90 Å) and 1 Y at 3.26 Å"}, "lowest_mixture_of_other_formulas": [{"formula": "Ca2In", "space_group": "Pnma", "share_of_atoms": 0.5, "formation_energy_eV_per_atom": -0.468, "structure_is_from": "the Materials Project"}, {"formula": "CaYIn", "space_group": "P6_3/mmc", "share_of_atoms": 0.5, "formation_energy_eV_per_atom": -0.513, "structure_is_from": "OQMD"}], "energy_above_that_mixture_meV_per_atom": 23}, "notes_on_the_results": {"notes": ["No lower state came from starting with parallel or opposed spins."]}, "run_times": {"relaxation_and_ground_state": ["The learned potential PET-MAD, first guess at the structure, which DFT may not use (12 atoms): 15 s on 4 vCPUs (AMD EPYC).", "r²SCAN single point, 6 runs (12 atoms): from 18 s (90 k-points, light settings) to 56 s (90 k-points, spin-polarised, light settings) on 4 vCPUs (AMD EPYC), summing to 3.6 min.", "r²SCAN single point, 6 runs: from 15 s (12 atoms, 240 k-points) to 27 s (24 atoms, 48 k-points, spin-polarised, light settings) on 16 vCPUs (AMD EPYC), summing to 2.1 min.", "r²SCAN relaxation (12 atoms, 108 k-points, 5 steps): 21 s on 16 vCPUs (AMD EPYC).", "r²SCAN single point with band energies (12 atoms, 120 k-points, bands at 135 k-points): 25 s on 16 vCPUs (AMD EPYC).", "Together these used 61 vCPU-minutes."]}}